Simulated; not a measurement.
{"formula": "LiTlS", "space_group": "P4/nmm", "property": "point defect", "of": {"defect": "S on Tl's site"}, "method": {"name": "r²SCAN+rVV10 supercell at one k-point, searched from several starting structures in PBEsol, corrected for its size, and set against HSE06's band edges", "program": "VASP 6.6.1, with our DFT code for the band edges and the permittivity, and pydefect 0.10.1 for the correction"}, "notes": ["Charges from +3 to −1 were calculated, in a supercell of 48 atoms whose images lie 11.1 Å apart. There, at one mean-value k-point, away from Γ, VASP relaxed 18 defect structures with PBEsol, and then, with r²SCAN+rVV10, the best at each charge that the defect held. A relaxation stops, often at its first step in the second functional, once it is predicted to gain under 4 meV more in the first or 8 meV in the second, and that gain is counted. One that runs out of steps may have up to 50 meV left. The size correction (after Kumagai and Oba) uses a static permittivity of 12 to 83 by axis.", "The remaining notes are on the crystal's structure and ground state.", "The gap in r²SCAN+rVV10 is typically 20 to 30% too narrow, by our tests.", "With spin–orbit coupling a gap in r²SCAN+rVV10 is usually too narrow, so it needn't be nearer the real one than the gap without."], "caution": "Some of these results are doubtful; see the notes after them.", "structure": {"origin_choice": 2, "cell": {"a": 3.919, "c": 8.35}, "sites": [["Li", "2a", 0.75, 0.25, 0], ["Tl", "2c", 0.25, 0.25, 0.3427], ["S", "2c", 0.25, 0.25, 0.8288]], "relaxed_in": "r²SCAN+rVV10", "starting_structure": "a calculated one, made by putting other elements into a structure from the Materials Project or the Crystallography Open Database and relaxing it with the learned potential PET-OMat"}, "values": {"host_band_gap_eV": 1.51, "stable_charges": [1, -1], "transition_levels": [{"charges": "+1/-1", "above_valence_band_eV": 0.53, "below_conduction_band_eV": 0.98}], "formation_energy_with_fermi_level_at_valence_band_top_eV": {"+1": 0.66, "-1": 1.72}, "formation_energy_with_fermi_level_in_mid_gap_eV": 0.96, "growth_for_these_energies": {"favours_the_defect": "most", "chemical_potentials_from_elements_at_0_K_eV": {"S": -0.11, "Tl": -0.57}, "in_equilibrium_with": ["the phases into which the crystal would decompose, in its place", "solid Li₂S from the Materials Project", "solid Tl₂S from the Materials Project", "solid LiTlS₂ (structure by analogy)"]}, "opposite_growth": {"chemical_potentials_from_elements_at_0_K_eV": {"S": -1.25, "Tl": 0.0}, "in_equilibrium_with": ["the phases into which the crystal would decompose, in its place", "elemental Tl", "solid Tl₂S from the Materials Project"], "adds_to_formation_energy_eV": 1.72}}, "ground_state": {"method": "r²SCAN+rVV10", "program": "our DFT code", "energy_above_hull_meV_per_atom": 34, "magnetic_order": "none"}, "notes_on_the_results": {"notes": ["Aligned by the mean electrostatic potential, HSE06's valence-band top lies 0.24 eV below r²SCAN+rVV10's, and its conduction-band bottom 0.06 eV above r²SCAN+rVV10's, whose gap is 1.21 eV with the supercell's settings. These values leave out spin–orbit coupling, which narrows the ground state's gap by 0.15 eV. Unless it is said below, a deep level stays put while those edges move, so its depth changes by that edge's shift.", "The level (+1/−1) takes more than one electron at once (negative U), and there the charge 0 lies 0.38 eV higher with its hole self-trapped (and its self-interaction taken out).", "At a charge of +1, it has 2 S at 2.10 Å and 4 Li at 2.66 to 3.49 Å, where Tl had 4 S at 3.12 Å and 4 Li at 3.47 Å (of which 2 S are now 3.57 to 3.59 Å away), and lies 1.2 Å off the site. At a charge of −1, it has 1 S at 2.10 Å, where Tl had 4 S at 3.12 Å and 4 Li at 3.47 Å (of which 4 Li are now 5.30 to 5.40 Å away and 4 S are now 4.56 to 4.62 Å away), and lies 2.2 Å off the site.", "These energies put the crystal 34 meV per atom above its competing phases of other formulas, so it is taken as level with them, which narrows the chemical potentials' range or fixes them.", "These further numbers aren't settled. The distortion that traps the hole costs 0.47 eV, so that its light would peak at 0.90 eV.", "With the Fermi level at the valence-band top, the formation energy is 1.57 eV at a charge of 0. By these runs that charge is never stable.", "At a charge of −1 it has moved so far that it is really an interstitial beside a vacancy. Only the nearest neighbours are listed, so longer bonds may be left out."], "on_the_method": {"known_error": "This sort of defect wasn't checked systematically, but donors' levels deeper than 0.1 eV were 0.4 eV from measured ones on average, and anion vacancies' 0.6 eV; formation energies were 0.5 eV off for Schottky and Frenkel pairs, nearly all in halides, and a like calculation of neutral oxygen vacancies was 0.8 eV off."}}, "run_times": {"this_property": ["Our DFT code, r²SCAN single point, 2 runs (6 atoms): 5 s (64 k-points) and 7 s (294 k-points) on 4 vCPUs (Intel Xeon).", "Our DFT code, r²SCAN single point with band energies, 4 runs (6 atoms): from 5 s (64 k-points, bands at 20 k-points) to 8 s (64 k-points, bands at 64 k-points) on 4 vCPUs (Intel Xeon), summing to 24 s.", "Our DFT code, HSE06 single point with band energies (6 atoms, 128 k-points, bands at 4 k-points): 35 s on 16 vCPUs (Intel Xeon).", "Our DFT code, r²SCAN DFPT Γ-point phonons, permittivity and Born charges with their ground state (6 atoms, 128 k-points, further k-points of its own for the field's response): 31 s on 16 vCPUs (Intel Xeon).", "Our DFT code, r²SCAN DFPT Γ-point phonons with their ground state (6 atoms, 432 k-points): 33 s on 16 vCPUs (Intel Xeon).", "pydefect, finite-size charge corrections, 20 runs: 2 to 4 s each on 4 vCPUs (AMD EPYC), summing to 48 s.", "Its runs, timed or not, include those on the perfect crystal, and any on an element, but not those behind its hull of competing phases."]}}